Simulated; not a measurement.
{"material": "amorphous TiO₂ on GaSb", "family": "amorphous insulators on silicon, germanium and other cubic channels", "design": {"channel": "GaSb", "host": "Ti", "guest": null, "share": 0.5, "nitrogen": 0}, "what": "one periodic stack of amorphous TiO₂ and GaSb(001), with two interfaces", "formula": "Ga48Ti52O116Sb40", "method": "A stack is periodic, with two abrupt interfaces on GaSb(001), and has no native oxide, interlayer, hydrogen or fixed charge. Both of the channel's faces end in Ga. The insulator has just enough extra anions to take the electrons of the faces' cut bonds. The insulator was melted and quenched between the faces by the learned potential PET-MAD, with every mass set to 25 u, under restraints that keep the channel whole, its back bonds free of anions, the anions apart and the film unpolarised. Then r²SCAN relaxed it for up to about eight steps at one k-point, with the channel's inner planes held, and lined up the two sides by the potentials at their atoms. The insulator's edges are medians over 6 cells of the glass alone, which PET-MAD quenched and r²SCAN relaxed. They are from PBE0 with 1/ε∞ of exact exchange, in one snapshot of PET-MAD's zero-point and 300 K vibrations. The channel's edges are HSE06's at r²SCAN's lattice, with the valence edge raised as spin–orbit coupling raises r²SCAN's. The code is our DFT code, but for the channel's lattice and spin–orbit shift and the glass's ε∞, which are VASP's.", "check_against_measurements": {"summary": "This method failed its check, against internal photoemission from one group on 12 channels and photoemission from seven groups on silicon. Between channels, a change in the insulator's conduction edge over the channel's valence edge was 0.68 eV off (root mean square), where 0.5 was allowed and predicting no change gives 0.70. A change of insulator was 0.69 eV off for electrons, against 0.64, and 0.87 for holes, against 0.92. Without silica, both were about twice as far off as predicting no change. Against internal photoemission, the conduction edges of insulators other than silica lay 0.5 eV too low on silicon, on average, and 0.5 eV too high on germanium. Barriers for holes were 0.7 eV too high on average, and Al₂O₃'s and HfO₂'s on silicon 0.9 to 2.3 eV too high. Nine of the alloy channels weren't compared, SiGe among them. The channel's gap, which the barrier for electrons subtracts, is unchecked, as are the density, the permittivity and the bonds.", "properties": {}}, "caveats": ["The potential feels no long-range field, and it sets where the ions near the interface end up, and so the interface's dipole. Melting eight pairs again in r²SCAN moved their mean barriers by up to 0.7 eV, and the standard errors leave that out.", "A stack has a gap if r²SCAN gives it over 0.3 eV at its one k-point. The others are averaged in, and the mean is unsound if they are the majority.", "By our own rule, a cell is partly crystallised if its cations' strongest Bragg peak is over half a perfect crystal's. Glassy ones have 0.15 to 0.4 of it, and some lie between.", "The hybrid's gaps of these glasses can miss those of real films by about 2 eV either way. Silica's is 9.9 eV against a measured 8.9 (Afanas'ev and Stesmans, 2000)."], "this_stack": {"electron_barrier_ev": 0.908, "hole_barrier_ev": 3.236, "r2scan_gap_at_one_k_point_ev": 0.99}, "mean_of_all_stacks": {"electron_barrier_ev": 0.767, "hole_barrier_ev": 3.377, "percent_with_a_gap": 100.0}, "partly_crystallised": false, "strongest_bragg_peak_of_the_cations": 0.146, "mean_atom_of_the_channel_faces": {"bonds_to_insulator_anions": 2.0, "bonds_to_insulator_cations": 0.125, "bonds_along_the_face": 0.0, "share_with_under_four_bonds": 0.0}, "largest_force_left_ev_angstrom": 0.068, "quench_ps": 14.1, "structure_from_learned_potential": {"lattice_angstrom": [[12.272, 0.0, 0.0], [0.0, 12.272, 0.0], [0.0, 0.0, 32.423]], "sites_fractional": [["Ga", 0.0378, 0.0524, 0.4723], ["Ga", 0.2516, 0.2543, 0.4764], ["Ga", 0.0368, 0.5434, 0.4761], ["Ga", 0.2372, 0.7436, 0.4699], ["Ga", 0.5383, 0.023, 0.4821], ["Ga", 0.734, 0.2329, 0.4766], ["Ga", 0.4652, 0.4617, 0.4628], ["Ga", 0.7261, 0.7224, 0.4773], ["Sb", 0.1232, 0.3799, 0.429], ["Sb", 0.382, 0.1224, 0.4325], ["Sb", 0.1213, 0.8849, 0.4277], ["Sb", 0.3782, 0.6305, 0.424], ["Sb", 0.6261, 0.3653, 0.4247], ["Sb", 0.8805, 0.1388, 0.4257], ["Sb", 0.6336, 0.8788, 0.4308], ["Sb", 0.8751, 0.6249, 0.4283], ["Ga", 0.003, 0.2597, 0.3785], ["Ga", 0.2549, 0.0015, 0.381], ["Ga", 0.9983, 0.7531, 0.3799], ["Ga", 0.2502, 0.5017, 0.3798], ["Ga", 0.497, 0.2446, 0.379], ["Ga", 0.7554, 0.0034, 0.3808], ["Ga", 0.5062, 0.7567, 0.3801], ["Ga", 0.7515, 0.4985, 0.3796], ["Sb", 0.125, 0.125, 0.3312], ["Sb", 0.375, 0.375, 0.3312], ["Sb", 0.125, 0.625, 0.3312], ["Sb", 0.375, 0.875, 0.3312], ["Sb", 0.625, 0.125, 0.3312], ["Sb", 0.875, 0.375, 0.3312], ["Sb", 0.625, 0.625, 0.3312], ["Sb", 0.875, 0.875, 0.3312], ["Ga", 0.0, 0.0, 0.2839], ["Ga", 0.25, 0.25, 0.2839], ["Ga", 0.0, 0.5, 0.2839], ["Ga", 0.25, 0.75, 0.2839], ["Ga", 0.5, 0.0, 0.2839], ["Ga", 0.75, 0.25, 0.2839], ["Ga", 0.5, 0.5, 0.2839], ["Ga", 0.75, 0.75, 0.2839], ["Sb", 0.125, 0.375, 0.2366], ["Sb", 0.375, 0.125, 0.2366], ["Sb", 0.125, 0.875, 0.2366], ["Sb", 0.375, 0.625, 0.2366], ["Sb", 0.625, 0.375, 0.2366], ["Sb", 0.875, 0.125, 0.2366], ["Sb", 0.625, 0.875, 0.2366], ["Sb", 0.875, 0.625, 0.2366], ["Ga", 0.0, 0.25, 0.1892], ["Ga", 0.25, 0.0, 0.1892], ["Ga", 0.0, 0.75, 0.1892], ["Ga", 0.25, 0.5, 0.1892], ["Ga", 0.5, 0.25, 0.1892], ["Ga", 0.75, 0.0, 0.1892], ["Ga", 0.5, 0.75, 0.1892], ["Ga", 0.75, 0.5, 0.1892], ["Sb", 0.125, 0.125, 0.1419], ["Sb", 0.375, 0.375, 0.1419], ["Sb", 0.125, 0.625, 0.1419], ["Sb", 0.375, 0.875, 0.1419], ["Sb", 0.625, 0.125, 0.1419], ["Sb", 0.875, 0.375, 0.1419], ["Sb", 0.625, 0.625, 0.1419], ["Sb", 0.875, 0.875, 0.1419], ["Ga", 0.9913, 0.0096, 0.0946], ["Ga", 0.2536, 0.245, 0.0942], ["Ga", 0.9994, 0.5084, 0.0915], ["Ga", 0.2473, 0.7465, 0.0936], ["Ga", 0.5068, 0.9977, 0.0922], ["Ga", 0.749, 0.2462, 0.0928], ["Ga", 0.4968, 0.5036, 0.0939], ["Ga", 0.7513, 0.7463, 0.0905], ["Sb", 0.1219, 0.3673, 0.0484], ["Sb", 0.3875, 0.1317, 0.0454], ["Sb", 0.1213, 0.8841, 0.0512], ["Sb", 0.3651, 0.6177, 0.0432], ["Sb", 0.6307, 0.3855, 0.0496], ["Sb", 0.8666, 0.1185, 0.0413], ["Sb", 0.6243, 0.8686, 0.0405], ["Sb", 0.886, 0.639, 0.039], ["Ga", 0.9618, 0.284, 0.0013], ["Ga", 0.2708, 0.9828, 0.0069], ["Ga", 0.994, 0.8077, 0.9913], ["Ga", 0.2675, 0.4544, 0.9975], ["Ga", 0.504, 0.2794, 0.9988], ["Ga", 0.778, 0.9619, 0.9879], ["Ga", 0.4604, 0.7688, 0.9969], ["Ga", 0.7712, 0.485, 0.9992], ["Ti", 0.6037, 0.0229, 0.6713], ["Ti", 0.9106, 0.7109, 0.8142], ["Ti", 0.815, 0.6879, 0.6579], ["O", 0.446, 0.0076, 0.6545], ["O", 0.6965, 0.0618, 0.7902], ["O", 0.6846, 0.5346, 0.9568], ["Ti", 0.0385, 0.0372, 0.6398], ["O", 0.5258, 0.9988, 0.8823], ["O", 0.7693, 0.4965, 0.7812], ["O", 0.9346, 0.8756, 0.5763], ["O", 0.8837, 0.0995, 0.8274], ["O", 0.8505, 0.1874, 0.7468], ["O", 0.8257, 0.3048, 0.6452], ["Ti", 0.8087, 0.8116, 0.5724], ["Ti", 0.4001, 0.9159, 0.8503], ["O", 0.4064, 0.236, 0.6466], ["Ti", 0.9845, 0.7263, 0.724], ["Ti", 0.5865, 0.1025, 0.9264], ["O", 0.5994, 0.2152, 0.6567], ["Ti", 0.0488, 0.4291, 0.5719], ["Ti", 0.8997, 0.0214, 0.5632], ["O", 0.2917, 0.8572, 0.8179], ["O", 0.2105, 0.0149, 0.9561], ["Ti", 0.8733, 0.9673, 0.7023], ["O", 0.7642, 0.4288, 0.7096], ["O", 0.4154, 0.3315, 0.7355], ["Ti", 0.7857, 0.3098, 0.5776], ["O", 0.7124, 0.5279, 0.541], ["O", 0.4693, 0.9923, 0.8057], ["O", 0.5657, 0.6048, 0.8619], ["Ti", 0.3497, 0.3883, 0.9212], ["O", 0.934, 0.0254, 0.5118], ["O", 0.2133, 0.1957, 0.6074], ["Ti", 0.6585, 0.4185, 0.7613], ["Ti", 0.0786, 0.3338, 0.7615], ["O", 0.1039, 0.0097, 0.8156], ["O", 0.0205, 0.1888, 0.6595], ["O", 0.2914, 0.8258, 0.6633], ["O", 0.5064, 0.4559, 0.5182], ["Ti", 0.4299, 0.8552, 0.6787], ["O", 0.4181, 0.9029, 0.7297], ["O", 0.4771, 0.8323, 0.6103], ["O", 0.8608, 0.6557, 0.6024], ["O", 0.0994, 0.7117, 0.6925], ["Ti", 0.309, 0.1156, 0.6385], ["O", 0.9307, 0.627, 0.764], ["Ti", 0.1494, 0.1895, 0.557], ["O", 0.6267, 0.2894, 0.7233], ["O", 0.3402, 0.3921, 0.4814], ["Ti", 0.6557, 0.7517, 0.8514], ["O", 0.8254, 0.3173, 0.8504], ["O", 0.306, 0.9325, 0.8968], ["O", 0.3445, 0.1289, 0.7069], ["O", 0.4854, 0.7921, 0.8614], ["O", 0.9784, 0.5328, 0.5295], ["Ti", 0.5918, 0.7394, 0.6314], ["O", 0.8089, 0.7182, 0.5266], ["Ti", 0.3037, 0.093, 0.9198], ["Ti", 0.8451, 0.5673, 0.5563], ["Ti", 0.2382, 0.8421, 0.9331], ["O", 0.5506, 0.1856, 0.5704], ["Ti", 0.1217, 0.3051, 0.9147], ["O", 0.998, 0.0133, 0.8921], ["O", 0.7527, 0.9459, 0.5541], ["O", 0.6851, 0.9076, 0.8395], ["O", 0.4293, 0.0859, 0.944], ["O", 0.581, 0.2274, 0.9558], ["O", 0.8886, 0.8829, 0.9612], ["O", 0.6828, 0.638, 0.667], ["O", 0.1444, 0.1294, 0.4997], ["Ti", 0.3762, 0.0379, 0.7524], ["O", 0.0845, 0.8923, 0.6348], ["Ti", 0.1504, 0.0777, 0.72], ["O", 0.2773, 0.25, 0.9238], ["Ti", 0.6669, 0.2941, 0.8494], ["O", 0.9446, 0.401, 0.7893], ["Ti", 0.5178, 0.286, 0.6069], ["Ti", 0.6594, 0.0757, 0.5593], ["O", 0.9577, 0.6026, 0.8436], ["O", 0.8497, 0.9235, 0.7628], ["O", 0.544, 0.1, 0.7236], ["O", 0.5941, 0.6668, 0.4956], ["O", 0.0501, 0.4077, 0.6273], ["O", 0.0428, 0.2928, 0.5532], ["Ti", 0.5913, 0.0467, 0.836], ["O", 0.8808, 0.8107, 0.693], ["O", 0.7928, 0.1461, 0.575], ["O", 0.1866, 0.4781, 0.5554], ["O", 0.719, 0.2742, 0.7905], ["O", 0.3407, 0.1673, 0.7845], ["Ti", 0.3428, 0.4499, 0.7538], ["O", 0.2598, 0.2742, 0.5339], ["O", 0.7173, 0.7066, 0.8961], ["O", 0.878, 0.4308, 0.5813], ["Ti", 0.9222, 0.4495, 0.8537], ["O", 0.0358, 0.3978, 0.8811], ["O", 0.3929, 0.509, 0.8036], ["O", 0.0412, 0.789, 0.7781], ["O", 0.3425, 0.1025, 0.8632], ["O", 0.1974, 0.4185, 0.7655], ["O", 0.2182, 0.4408, 0.9392], ["Ti", 0.3396, 0.4253, 0.5411], ["Ti", 0.9868, 0.876, 0.8965], ["O", 0.2995, 0.7213, 0.9122], ["O", 0.9011, 0.6039, 0.6925], ["O", 0.8937, 0.0026, 0.6468], ["O", 0.3377, 0.0343, 0.5911], ["O", 0.3653, 0.5785, 0.5476], ["O", 0.3906, 0.3456, 0.8634], ["O", 0.5387, 0.1955, 0.8253], ["Ti", 0.8753, 0.2425, 0.7995], ["O", 0.5284, 0.9838, 0.5384], ["Ti", 0.4821, 0.4733, 0.8456], ["O", 0.1873, 0.053, 0.6657], ["Ti", 0.7006, 0.1571, 0.7462], ["Ti", 0.392, 0.2106, 0.8319], ["O", 0.5018, 0.7102, 0.9468], ["O", 0.0846, 0.8124, 0.943], ["O", 0.4141, 0.374, 0.5842], ["O", 0.7318, 0.8032, 0.6227], ["Ti", 0.814, 0.9626, 0.8123], ["O", 0.5579, 0.4347, 0.6639], ["Ti", 0.4401, 0.6768, 0.9002], ["O", 0.1813, 0.6912, 0.5986], ["O", 0.4857, 0.702, 0.6738], ["O", 0.6163, 0.0194, 0.6119], ["Ti", 0.6902, 0.5455, 0.9031], ["Ti", 0.1639, 0.7754, 0.645], ["O", 0.2775, 0.7723, 0.5231], ["O", 0.5721, 0.5305, 0.7414], ["O", 0.1331, 0.2181, 0.7346], ["O", 0.6553, 0.1153, 0.4991], ["O", 0.9896, 0.3872, 0.7156], ["O", 0.4089, 0.5228, 0.8999], ["O", 0.0351, 0.0785, 0.5841], ["O", 0.6822, 0.0177, 0.951], ["Ti", 0.9709, 0.3206, 0.6626], ["O", 0.7691, 0.3083, 0.5233], ["O", 0.8231, 0.5013, 0.8903], ["Ti", 0.8774, 0.4913, 0.7408], ["O", 0.7599, 0.7096, 0.814], ["O", 0.0466, 0.2566, 0.9556], ["O", 0.2318, 0.9903, 0.7525], ["O", 0.0149, 0.0097, 0.7121], ["O", 0.3687, 0.5366, 0.71], ["O", 0.8672, 0.3834, 0.9838], ["O", 0.4009, 0.3813, 0.9761], ["O", 0.1491, 0.6319, 0.493], ["O", 0.1223, 0.1877, 0.8794], ["O", 0.8995, 0.8528, 0.8471], ["O", 0.5753, 0.6463, 0.5902], ["Ti", 0.0368, 0.1105, 0.8451], ["Ti", 0.5708, 0.579, 0.5387], ["Ti", 0.6842, 0.3447, 0.6676], ["O", 0.3307, 0.8501, 0.9819], ["Ti", 0.2331, 0.6482, 0.5484], ["Ti", 0.4703, 0.97, 0.5931], ["O", 0.5973, 0.8819, 0.6784], ["O", 0.5759, 0.3997, 0.8106], ["O", 0.6662, 0.1566, 0.8783], ["O", 0.1061, 0.831, 0.8643], ["Ti", 0.5106, 0.5569, 0.6928], ["O", 0.7393, 0.0501, 0.7019], ["Ti", 0.4727, 0.2268, 0.7007], ["O", 0.6222, 0.4031, 0.884], ["O", 0.66, 0.3559, 0.6031], ["O", 0.0319, 0.2296, 0.8053], ["Ti", 0.1443, 0.8682, 0.8119]]}, "structure_after_r2scan": {"lattice_angstrom": [[12.272, 0.0, 0.0], [0.0, 12.272, 0.0], [0.0, 0.0, 32.423]], "sites_fractional": [["Ga", 0.0343, 0.0384, 0.4731], ["Ga", 0.2684, 0.2712, 0.4734], ["Ga", 0.038, 0.5384, 0.4754], ["Ga", 0.2361, 0.7411, 0.4718], ["Ga", 0.5397, 0.019, 0.4827], ["Ga", 0.7356, 0.229, 0.4764], ["Ga", 0.4725, 0.4719, 0.4646], ["Ga", 0.7364, 0.724, 0.4768], ["Sb", 0.1247, 0.3793, 0.4283], ["Sb", 0.3845, 0.1216, 0.4337], ["Sb", 0.123, 0.8806, 0.4281], ["Sb", 0.379, 0.6335, 0.4252], ["Sb", 0.6255, 0.3643, 0.4261], ["Sb", 0.8847, 0.1377, 0.4267], ["Sb", 0.6376, 0.8792, 0.4313], ["Sb", 0.8782, 0.6224, 0.4281], ["Ga", 0.0031, 0.2587, 0.378], ["Ga", 0.2545, 0.0014, 0.3812], ["Ga", 0.9987, 0.7526, 0.3795], ["Ga", 0.2522, 0.5034, 0.3797], ["Ga", 0.4976, 0.2444, 0.3791], ["Ga", 0.7575, 0.0052, 0.3807], ["Ga", 0.5078, 0.7581, 0.3801], ["Ga", 0.751, 0.4969, 0.3798], ["Sb", 0.125, 0.125, 0.3312], ["Sb", 0.375, 0.375, 0.3312], ["Sb", 0.125, 0.625, 0.3312], ["Sb", 0.375, 0.875, 0.3312], ["Sb", 0.625, 0.125, 0.3312], ["Sb", 0.875, 0.375, 0.3312], ["Sb", 0.625, 0.625, 0.3312], ["Sb", 0.875, 0.875, 0.3312], ["Ga", 0.0, 0.0, 0.2839], ["Ga", 0.25, 0.25, 0.2839], ["Ga", 0.0, 0.5, 0.2839], ["Ga", 0.25, 0.75, 0.2839], ["Ga", 0.5, 0.0, 0.2839], ["Ga", 0.75, 0.25, 0.2839], ["Ga", 0.5, 0.5, 0.2839], ["Ga", 0.75, 0.75, 0.2839], ["Sb", 0.125, 0.375, 0.2366], ["Sb", 0.375, 0.125, 0.2366], ["Sb", 0.125, 0.875, 0.2366], ["Sb", 0.375, 0.625, 0.2366], ["Sb", 0.625, 0.375, 0.2366], ["Sb", 0.875, 0.125, 0.2366], ["Sb", 0.625, 0.875, 0.2366], ["Sb", 0.875, 0.625, 0.2366], ["Ga", 0.0, 0.25, 0.1892], ["Ga", 0.25, 0.0, 0.1892], ["Ga", 0.0, 0.75, 0.1892], ["Ga", 0.25, 0.5, 0.1892], ["Ga", 0.5, 0.25, 0.1892], ["Ga", 0.75, 0.0, 0.1892], ["Ga", 0.5, 0.75, 0.1892], ["Ga", 0.75, 0.5, 0.1892], ["Sb", 0.125, 0.125, 0.1419], ["Sb", 0.375, 0.375, 0.1419], ["Sb", 0.125, 0.625, 0.1419], ["Sb", 0.375, 0.875, 0.1419], ["Sb", 0.625, 0.125, 0.1419], ["Sb", 0.875, 0.375, 0.1419], ["Sb", 0.625, 0.625, 0.1419], ["Sb", 0.875, 0.875, 0.1419], ["Ga", 0.9922, 0.0089, 0.095], ["Ga", 0.2537, 0.2439, 0.0941], ["Ga", 0.9991, 0.5092, 0.092], ["Ga", 0.2472, 0.7452, 0.0939], ["Ga", 0.5063, 0.9981, 0.0917], ["Ga", 0.7493, 0.2445, 0.0932], ["Ga", 0.4975, 0.5023, 0.0939], ["Ga", 0.7482, 0.7469, 0.0907], ["Sb", 0.1181, 0.3653, 0.0488], ["Sb", 0.3814, 0.1257, 0.0437], ["Sb", 0.117, 0.8791, 0.0517], ["Sb", 0.3617, 0.6135, 0.0433], ["Sb", 0.6275, 0.3789, 0.0491], ["Sb", 0.8659, 0.1152, 0.0414], ["Sb", 0.6181, 0.8643, 0.0395], ["Sb", 0.8797, 0.6346, 0.0391], ["Ga", 0.9597, 0.2808, 0.0021], ["Ga", 0.2625, 0.9742, 0.0056], ["Ga", 0.9848, 0.7998, 0.9942], ["Ga", 0.2635, 0.4507, 0.998], ["Ga", 0.4978, 0.2723, 0.9991], ["Ga", 0.7725, 0.9593, 0.9897], ["Ga", 0.4502, 0.7646, 0.9963], ["Ga", 0.7683, 0.4772, 0.9997], ["Ti", 0.6046, 0.0142, 0.6718], ["Ti", 0.9099, 0.7008, 0.8169], ["Ti", 0.8243, 0.681, 0.6587], ["O", 0.4491, 0.9969, 0.6563], ["O", 0.696, 0.0512, 0.7913], ["O", 0.6794, 0.527, 0.9574], ["Ti", 0.0393, 0.0311, 0.6395], ["O", 0.5241, 0.99, 0.8828], ["O", 0.7695, 0.486, 0.7824], ["O", 0.9362, 0.8718, 0.5773], ["O", 0.8822, 0.0911, 0.8289], ["O", 0.8505, 0.18, 0.7481], ["O", 0.8271, 0.2981, 0.6457], ["Ti", 0.8109, 0.8075, 0.5743], ["Ti", 0.3973, 0.9091, 0.8511], ["O", 0.4091, 0.2301, 0.6458], ["Ti", 0.9868, 0.7174, 0.727], ["Ti", 0.5786, 0.0968, 0.9266], ["O", 0.6015, 0.2126, 0.6568], ["Ti", 0.0474, 0.4176, 0.5721], ["Ti", 0.8974, 0.0165, 0.5625], ["O", 0.2848, 0.8492, 0.8198], ["O", 0.2023, 0.0075, 0.9545], ["Ti", 0.8748, 0.9588, 0.7045], ["O", 0.7668, 0.4225, 0.7099], ["O", 0.419, 0.3284, 0.7353], ["Ti", 0.788, 0.3061, 0.5778], ["O", 0.725, 0.5175, 0.5375], ["O", 0.4673, 0.9867, 0.8062], ["O", 0.5646, 0.5973, 0.8621], ["Ti", 0.3501, 0.3786, 0.9223], ["O", 0.9239, 0.0145, 0.5106], ["O", 0.2144, 0.1842, 0.6059], ["Ti", 0.6569, 0.4099, 0.762], ["Ti", 0.0789, 0.3248, 0.7635], ["O", 0.1015, 0.9984, 0.8181], ["O", 0.0188, 0.1782, 0.6623], ["O", 0.2958, 0.8152, 0.6625], ["O", 0.5081, 0.466, 0.5207], ["Ti", 0.4329, 0.8465, 0.6799], ["O", 0.4189, 0.8984, 0.73], ["O", 0.4846, 0.8229, 0.6123], ["O", 0.8682, 0.65, 0.6034], ["O", 0.1047, 0.7081, 0.6967], ["Ti", 0.3083, 0.1115, 0.6379], ["O", 0.9278, 0.6179, 0.7664], ["Ti", 0.1509, 0.1815, 0.5531], ["O", 0.631, 0.2831, 0.7237], ["O", 0.3452, 0.4027, 0.4832], ["Ti", 0.6528, 0.7424, 0.8527], ["O", 0.8219, 0.3103, 0.8509], ["O", 0.3068, 0.9233, 0.8975], ["O", 0.3506, 0.1266, 0.7066], ["O", 0.4807, 0.784, 0.8613], ["O", 0.9818, 0.5259, 0.5293], ["Ti", 0.6018, 0.7331, 0.6342], ["O", 0.8136, 0.7136, 0.528], ["Ti", 0.3003, 0.0811, 0.92], ["Ti", 0.8527, 0.5649, 0.556], ["Ti", 0.2259, 0.8312, 0.9307], ["O", 0.5555, 0.1863, 0.5708], ["Ti", 0.123, 0.2972, 0.9161], ["O", 0.9882, 0.0101, 0.8955], ["O", 0.7512, 0.9395, 0.5565], ["O", 0.6841, 0.8992, 0.8412], ["O", 0.425, 0.07, 0.9451], ["O", 0.5612, 0.2285, 0.9512], ["O", 0.8831, 0.879, 0.9616], ["O", 0.693, 0.6304, 0.6672], ["O", 0.1378, 0.1024, 0.5057], ["Ti", 0.3781, 0.0359, 0.7524], ["O", 0.0866, 0.8852, 0.6369], ["Ti", 0.1474, 0.0708, 0.7208], ["O", 0.2795, 0.2404, 0.924], ["Ti", 0.6642, 0.2852, 0.85], ["O", 0.9441, 0.3903, 0.791], ["Ti", 0.5203, 0.2868, 0.6073], ["Ti", 0.6591, 0.074, 0.5592], ["O", 0.9589, 0.5911, 0.8453], ["O", 0.8489, 0.9115, 0.7656], ["O", 0.5474, 0.0955, 0.7238], ["O", 0.6054, 0.6667, 0.4952], ["O", 0.0517, 0.3906, 0.6277], ["O", 0.0414, 0.2854, 0.5503], ["Ti", 0.5904, 0.0385, 0.8366], ["O", 0.886, 0.802, 0.6957], ["O", 0.7927, 0.1411, 0.5752], ["O", 0.1837, 0.4705, 0.5561], ["O", 0.7169, 0.2621, 0.7918], ["O", 0.343, 0.1656, 0.7843], ["Ti", 0.3419, 0.4421, 0.7554], ["O", 0.259, 0.2694, 0.5309], ["O", 0.7136, 0.6997, 0.8977], ["O", 0.8811, 0.4265, 0.5821], ["Ti", 0.92, 0.4401, 0.8551], ["O", 0.0329, 0.386, 0.8822], ["O", 0.3943, 0.4999, 0.8043], ["O", 0.0393, 0.7758, 0.7841], ["O", 0.3398, 0.0916, 0.8628], ["O", 0.1974, 0.4099, 0.7681], ["O", 0.2169, 0.4308, 0.9387], ["Ti", 0.3375, 0.4289, 0.5428], ["Ti", 0.9765, 0.8736, 0.9026], ["O", 0.2916, 0.7102, 0.9118], ["O", 0.909, 0.5969, 0.6943], ["O", 0.8964, 0.9931, 0.65], ["O", 0.3416, 0.025, 0.5928], ["O", 0.3548, 0.578, 0.5507], ["O", 0.3922, 0.3379, 0.864], ["O", 0.5366, 0.1875, 0.8262], ["Ti", 0.8742, 0.2331, 0.801], ["O", 0.5302, 0.98, 0.5394], ["Ti", 0.4827, 0.4648, 0.847], ["O", 0.1869, 0.0482, 0.6667], ["Ti", 0.6999, 0.1478, 0.7474], ["Ti", 0.3904, 0.2025, 0.833], ["O", 0.4948, 0.7057, 0.9464], ["O", 0.0755, 0.8031, 0.947], ["O", 0.4141, 0.3718, 0.5846], ["O", 0.7413, 0.7997, 0.6263], ["Ti", 0.8139, 0.9523, 0.8149], ["O", 0.5541, 0.4266, 0.6645], ["Ti", 0.4333, 0.6695, 0.9003], ["O", 0.169, 0.681, 0.6013], ["O", 0.4926, 0.6917, 0.6755], ["O", 0.6158, 0.0158, 0.6129], ["Ti", 0.6863, 0.5377, 0.9039], ["Ti", 0.164, 0.7674, 0.6473], ["O", 0.2674, 0.7703, 0.5262], ["O", 0.5713, 0.5221, 0.7419], ["O", 0.1334, 0.2119, 0.7355], ["O", 0.6569, 0.1113, 0.4999], ["O", 0.9913, 0.3797, 0.7174], ["O", 0.4091, 0.5144, 0.9007], ["O", 0.0293, 0.0733, 0.585], ["O", 0.6762, 0.0212, 0.9538], ["Ti", 0.9719, 0.3118, 0.6642], ["O", 0.7705, 0.3026, 0.5239], ["O", 0.8199, 0.4937, 0.8912], ["Ti", 0.8784, 0.4827, 0.7423], ["O", 0.759, 0.7017, 0.8161], ["O", 0.0499, 0.2509, 0.9573], ["O", 0.2355, 0.9912, 0.753], ["O", 0.0147, 0.9995, 0.7167], ["O", 0.3634, 0.5315, 0.7118], ["O", 0.8654, 0.3782, 0.9826], ["O", 0.3954, 0.3784, 0.9779], ["O", 0.1485, 0.6275, 0.4935], ["O", 0.1235, 0.1766, 0.881], ["O", 0.9025, 0.8438, 0.8507], ["O", 0.595, 0.6477, 0.5897], ["Ti", 0.0355, 0.1014, 0.8474], ["Ti", 0.59, 0.5788, 0.5385], ["Ti", 0.6871, 0.3402, 0.6679], ["O", 0.3202, 0.8415, 0.98], ["Ti", 0.2227, 0.6452, 0.55], ["Ti", 0.4736, 0.96, 0.5944], ["O", 0.6006, 0.8725, 0.6793], ["O", 0.5763, 0.3908, 0.811], ["O", 0.6637, 0.1479, 0.8785], ["O", 0.1112, 0.831, 0.8741], ["Ti", 0.5044, 0.5465, 0.6942], ["O", 0.7402, 0.0409, 0.7038], ["Ti", 0.4751, 0.2231, 0.7001], ["O", 0.6191, 0.3964, 0.8843], ["O", 0.6634, 0.3566, 0.604], ["O", 0.0317, 0.2188, 0.8071], ["Ti", 0.1381, 0.8557, 0.8195]]}, "definitions": "The barrier for holes is the channel's valence edge less the insulator's, and that for electrons is the insulator's conduction edge less the channel's. By our own rule, the glass's valence edge passes over one filled level for every 20 anions, which in oxides usually puts it 0.2 to 0.7 eV under the highest, and with nitrogen can put it further. Its conduction edge passes over up to as many empty levels that are spread over fewer than ten atoms.", "run_times": ["r²SCAN and HSE06 on the channel's crystal in our DFT code (8 atoms): 64 s on 16 vCPUs (AMD EPYC).", "melt, quench and vibrations of the glass with PET-MAD, 6 runs (105 atoms): 1,273 to 3,228 s each on 4 vCPUs (AMD EPYC, Intel Xeon).", "r²SCAN relaxation of the glass in our DFT code, 6 runs (105 atoms): 143 to 1,404 s each on 16 vCPUs (AMD EPYC, Intel Xeon).", "levels of the glass in our DFT code, once with HSE06 and twice with dielectric-dependent PBE0, 6 runs (105 atoms): 282 to 732 s each on 16 vCPUs (AMD EPYC).", "melt and quench of the insulator on the channel with PET-MAD, 10 runs (256 atoms): 1,123 to 1,910 s each on 16 vCPUs (AMD EPYC).", "r²SCAN relaxation of the stack in our DFT code, 10 runs (256 atoms): 368 to 821 s each on 16 vCPUs (AMD EPYC, Intel Xeon)."]}